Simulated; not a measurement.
{"film": "Pt", "face": "Pt(111)", "precursor": "Pt(CH3)2(cod)", "co_reactants": ["O3"], "abbreviations": {"cod": "1,5-cyclooctadiene, C8H12"}, "about": "A calculated cycle of thermal atomic layer deposition (ALD), in growth on one face of the film itself, so it says nothing of nucleation on another material. Its values are calculated, and use a measurement only where they say so. The precursor and the process may never have been tried, and volatility wasn't calculated. * marks an adsorbed species, (g) a gas and (s) a solid. Formulas show which atoms are joined, and no multiple bonds.", "caveat": "In rev-vdW-DF2's tests of this slab with Cl, CO and an adatom, a finer k-mesh than the energies' moved an energy of adsorption by up to 0.02 eV (1.5%), a wider cell (where the site was the same) by 0.03 eV (1.7%), and more held layers by 0.04 eV (2.7%), where the percentages are of those energies' mean size.", "series": ["Thermal ALD on Pt(111) with O3, in which the metal's precursor changes", "Thermal ALD on Pt(111) from Pt(CH3)2(cod), in which the co-reactant changes", "Thermal ALD from Pt(CH3)2(cod) and O3, in which the film or its face changes"], "conditions": "Pt(CH3)2(cod) at 10 Pa for 2 s, then O3 at 100 Pa for 10 s, each followed by 5 s in vacuum.", "method": {"slab": "The slab was cut from the crystal at rev-vdW-DF2's lattice (a = 3.954 Å), and is 6.8 Å thick, with its lowest 50% of atoms held.", "dft": "Plane-wave PAW DFT in our DFT code. Each adsorbed fragment and each step was calculated alone on a slab about 11 to 14 Å wide. Learned potentials proposed poses and paths, and rev-vdW-DF2 gave the structures and the adsorbates' harmonic vibrations. r²SCAN+rVV10, optB88-vdW and RPBE are single points on those. optB88-vdW is close kin to rev-vdW-DF2, so their agreement shows little. RPBE has no dispersion, and can leave a molecule unbound on those structures, which acts as a false barrier to its landing, so its kinetics means little for bulky precursors.", "network": "The steps were listed by rule: the loss of each ligand, the scissions of small fragments, chosen transfers of H and of ligands, and the ways to volatile products. A step outside that list may be faster. A metal complex or silane that any of our cycles doses is taken only in the pose in which it lands, even where a step makes it on the face. Some have a form that is lower by 0.2 to about 2 eV, so such a step can be far too slow. A larger ligand breaks down only by the one or two routes that a rough search with the learned potential PET-MAD found easiest, and takes H in one order. That choice matters: for one Ru precursor, adding other cycles' carbon fragments cut the growth 7 to 600 times, and the precursor's own deposition thousands of times.", "rates": "Harmonic transition-state theory, on the adsorbates' own modes less a saddle's lowest, with those under 50 cm⁻¹ raised to that, and ideal gases with their full entropy. There's no tunnelling, and equivalent paths count once. Diffusion and a molecule's landing in its adsorbed state are assumed to have no barrier. An atom joins or leaves a solid, with no barrier, as a bare adatom. On a flat face a lone one usually lies well above the solid, so the last ligand may leave more easily at a real step or island. A metal atom can also do so with one of the face's O, as at a kink, and in a further run with one halogen. Either can give etching, which may or may not be real. Where DFT's layers of a compound film's own elements, or of Al or Zn, gather into islands, atoms also pass straight between those and the solids, which can speed etching as well as growth, though a step's values are a lone adatom's. Other atoms first have to leave theirs.", "simulation": "Our own mean-field rate equations, with 15 sites a nm² and nothing fitted to measurements, ran from the clean face for up to 100 cycles. Residues can go on building up for thousands, so even a growth that isn't marked as still changing may later fall, or stop. By-products never return, one with a metal, Si or B but no C or H leaves no faster than its vapour pressure in that functional allows (where it isn't also a reactant, and the calculated solids and 100 Pa of O2 can make it up; RPBE's is often many powers of ten above the others', and can give false etching), and the face keeps its structure. In a cycle, residues stay on top and block the face, and a solid that their chemical potentials favour is only noted. The precursor was also run by itself, on the steps that all its cycles on this face share, and once more with its metal's carbides, nitrides, oxides and phosphides free to grow and one atomic layer of the film within reach. Any carbon of its own can also become graphite, with no barrier, in a third such run, and in no other. In those three its own O, and its N except on a nitride, are crowded as its other fragments are. No other solid has a surface of its own, so the model can miss the growth of an oxide that ends a real window. The cycles ended sooner only where they repeated exactly, or were very slow to integrate. Any others are marked as still changing if their deposit varied by over 5% plus 0.005 atoms a nm² in the last 30, unless they swing. A swing's mean can depend on the time steps. Bare foreign adatoms that are under 1e-20 a site name no solid, unless the face also holds islands of them, or bare carbon chains.", "crowding": "A fragment's binding weakens as in DFT's layers of it, or of one with the same two or more atoms other than H, and steeply beyond the densest, which a small cell can make too sharp for a large ligand. Any other, and NH3, is raised by the layer's spreading pressure times its van der Waals footprint, and if it's volatile by at most its binding. Any attraction in DFT's layers is left out, unless single atoms gather into islands. A gas with a calculated vapour pressure counts as volatile above 1e-4 Pa, a sharp switch that can itself start or stop the growth. Only this cycle's own layers lend their curves, so another cycle on this face may crowd the same fragment differently. A molecule that may lie on top of the layer takes almost no room, so one that evaporates slowly can pile up past a layer. A metal complex's saddle is raised as its reactants are, and any other by the mean of its two sides. There are no hydrogen bonds between unlike species, so NH3 and H2O are hindered too much. In 5678 of our rev-vdW-DF2 calculations of a fragment or a saddle in a layer of another, made after this rule was chosen, the mean rise was 0.52 eV, and 0.80 eV by this rule, whose mean error was 0.50 eV (77% of the rises' mean size). 40% of those layers were of O, CO, Cl or F, and 75% on pure metals. A full layer can jam, since a step's products need their whole size in it, which can give a false lack of growth. Growth can be very sensitive to those sizes: making one residue 7% smaller cut one cycle's a hundredfold, and giving fragments that differ only in H their own sizes, in place of one, moved some onsets by over 200 K, in several functionals alike. The model also assumes that H crowds only H, that bare metal atoms crowd only each other, that a co-reactant's own O, N, halogen, Si, B, Al or Zn species crowd only each other (but for O beside a halide or oxide precursor), and that all the rest crowd each other. In DFT's layers those groups do crowd each other. The assumption stands in for a real layer's defects and for reactions on top of it, so the groups' amounts can add up to more than a real face holds. One further run has a single group. Where a layer was calculated in two cells, and its lone fragment binds more strongly in the wider one than in the narrower, that gain is left out, as is any smaller repulsion."}, "checks_against_measurements": ["This model missed our pass mark against published processes (70% of each outcome right, and temperatures within 50 K, better than guessing their median and 75% in order). So did an earlier version, whose cases guided its changes. It ran at its own doses, on flat faces, and is fitted to no case, but wasn't built blind to any. Growth counted, self-limited or not, at any temperature that the paper tried, unless one foreign solid stayed favoured. The figures are rev-vdW-DF2's. Its new cases are too few for a pass. Of 6 processes that grew the metal, it grew it in 3, but all of those are just old cases with one more dose. In 6 that grew an oxide or a nitride, it grew no metal, but nothing else either. For 7 precursors, its temperatures of decomposition were a mean 219 K from the published ones (42% of the absolute temperature; +162 K with its sign), or 120 K (23%; +40 K) if their carbon can become graphite, against 85 K for guessing their median. Many of the published ones are only upper bounds, and one is disputed. On the old cases, which are no test of the changes, it grew the metal in 19 of the 24 that did (RPBE in 4, and rev-vdW-DF2 in 2 if every adsorbate crowds every other), and wrongly in 3 of the 11 that didn't. It was off by 78 K (16%; +58 K) in 18 lowest reported temperatures of growth, against 47 K for guessing, and by 267 K (50%; +255 K) in 8 of decomposition, or 126 K (24%; +37 K) with graphite, against 86 K. Temperatures outside 50 to 650 °C count as those ends, and without graphite 9 of the 15 precursors didn't decompose below 650 °C. Most of the processes that grew the metal burn the ligands of Ru, Rh or Ir, and none confirms the model's growth from a chloride, or of a silicide or an aluminide.", "The model also missed our pass mark on published processes for Co, Cu, Ni, Pt, W and four nitrides, with no silicide or aluminide among them. They were listed beforehand, but the model was then changed after runs on closely related cycles, and a few weren't calculated. In rev-vdW-DF2 it grew the metal in 13 of 15 that did (7 if every adsorbate crowds every other, and 4 in RPBE), though two of those were only a Cu precursor's own decomposition. The count stayed at 13 until more of nitrogen's steps were added, which made it 14, but that came after these results had been seen, so the gain is no test. It grew the metal in just 2 of 12 more that had been set aside as poorer tests. It grew a conducting nitride in 2 of 10 that did, and only from 450 °C. Of 28 that gave an oxide, another nitride or nothing, it wrongly grew the conductor in 11 (4 with that crowding), and nothing in 14. With O₂ or O₃ as the only co-reactant, all 12 processes of Co, Cu, Ni and W really gave oxides, but it gave the metal in 7. It was off by a mean 122 K (23% of the absolute temperature; +89 K with its sign) in 11 lowest reported temperatures of growth, most of all on the nitrides, against 79 K for guessing their median. In 11 temperatures of decomposition, many only bounds and none on Cu or Ni, it was off by 264 K (51%; +264 K), or 135 K (26%; +84 K) with graphite, against 66 K. Those figures count as 650 °C the 2 that didn't grow below that, and the 7 that didn't decompose (1 with graphite).", "Against the tabulated enthalpies of 26 whole reactions of 12 precursors (halides, carbonyls and RuO₄), for each molecule of precursor, the mean absolute error was 1.57 eV (47% of the mean size) in rev-vdW-DF2, 1.59 (47%) in r²SCAN+rVV10, 1.94 (57%) in optB88-vdW and 1.76 (52%) in RPBE. Every one was too far uphill in every method, so the methods' spread doesn't show this error. VASP repeated three of them in all but RPBE, and was a further 0.05 to 0.36 eV uphill (2% to 13% of the error). In rev-vdW-DF2, 93 differences between them of over 0.3 eV (5.1 on average) were 15% off, and 95% had the right sign. So rev-vdW-DF2 missed our pass mark (0.5 eV and 15%). For 3 that burn two precursors' ligands, the mean absolute error was 5.53 eV (8.9% of the mean size) in rev-vdW-DF2, 4.46 (7.1%) in r²SCAN+rVV10, 5.67 (9.1%) in optB88-vdW and 4.88 (7.8%) in RPBE. So rev-vdW-DF2 missed our pass mark (the same).", "Against 15 barriers of small molecules on Ru, Rh, Ir and NiAl, derived from measurements (three are those of functionals that match molecular beams, one of them RPBE), the mean absolute error was 0.41 eV (46% of the mean size) in rev-vdW-DF2, 0.50 (55%) in r²SCAN+rVV10, 0.35 (39%) in optB88-vdW and 0.16 (18%) in RPBE. On average rev-vdW-DF2 put the 7 from the gas 0.56 eV (77%) too low, the 5 splittings on the surface 0.29 eV (31%) too low and the 3 recombinations 0.28 eV (22%) too high. In rev-vdW-DF2, 29 differences between them of over 0.2 eV (0.87 on average) were 58% off, and 86% had the right sign. So rev-vdW-DF2 missed our pass mark (0.2 eV and 25%, with differences under 50% off and 85% right in sign). RPBE met it. Trends between faces are barely tested. No measured case had a halogen, a precursor or a large ligand, or was on Mo or a silicide.", "Against 9 binding energies of H, O and small molecules on Ru, Rh and Ir, derived from measurements, the mean absolute error was 0.33 eV (29% of the mean size) in rev-vdW-DF2, 0.49 (43%) in r²SCAN+rVV10, 0.33 (29%) in optB88-vdW and 0.29 (25%) in RPBE. In rev-vdW-DF2, all of them were too strong. RPBE's error is mostly that of NH₃ and two alkanes, which it binds too weakly or not at all. In rev-vdW-DF2, 7 differences between them of over 0.2 eV (0.61 on average) were 25% off, and 100% had the right sign. So rev-vdW-DF2 missed our pass mark (0.2 eV and 25%, with differences under 50% off and 85% right in sign). Trends between faces are barely tested. No measured case had a halogen, a precursor or a large ligand, or was on Mo or a compound."], "this_network": {"fragments": 105, "steps": {"with a saddle": 179, "with no saddle on their lowest proposed path": 6, "with an estimated top": 3, "left out for want of a value": 1}, "layers": 11, "left_out": ["CH3OH* → CH3* + OH*"]}, "how_steps_are_given": "Each functional's list is the reaction energy and the barrier (electronic, in eV), and log10 of the rate constant per second at 200, 300 and 400 °C. All are for the bare face, and count from reactants that lie apart, so crowding changes them. A rate is the constant times each reactant's coverage, and a landing's is for one site at its dose's pressure. The bonds and the prefactor are rev-vdW-DF2's, and the prefactor goes with the electronic barrier at 300 °C. The lists of fastest steps rank only scissions, chosen transfers and desorption, and not additions or most other reverse steps, which may be faster.", "cycle": {"simulation": "rev-vdW-DF2's at 300 °C", "outcome": "self-limited growth", "its last cycle's balance for each Pt atom, to two figures, without traces but with side reactions, which an endless supply of gas can make huge": "Pt(CH3)2(cod)(g) + 2.2e+06 O3(g) → Pt(s) + 8.1 CO2(g) + 0.16 C2H2(g) + 1.3 CO(g) + 4.7 H2(g) + 3.2e+06 O2(g) + 3.8 H2O(g)", "route": "One closed route along that cycle's net flows, for one unit of Pt. Others run beside it, so its net reaction needn't be the balance.", "net": {"reaction": "Pt(CH3)2(cod)(g) + 45/2 O3(g) → Pt(s) + 10 CO2(g) + 13/2 H2(g) + 45/2 O2(g) + 5/2 H2O(g)", "electronic energy, and free energy at 200, 300 and 400 °C with each gas at 1 bar, in eV": {"rev-vdW-DF2": [-74.19, -86.84, -89.31, -91.76], "r²SCAN+rVV10": [-84.29, -96.94, -99.42, -101.86], "optB88-vdW": [-75.5, -88.15, -90.63, -93.07], "RPBE": [-77.48, -90.14, -92.61, -95.05]}, "agreement": "The functionals agree on the sign at 300 °C, where they differ by up to 10.11 eV, or 11% of its mean size.", "by_other_methods": {"about": "Enthalpy at 298 K, partly from measurement. The gases and the solid's free atoms are in each method, in Gaussians, with rev-vdW-DF2's vibrations. The atoms condense by their elements' measured enthalpies of sublimation (CRC Handbook, 2000), and a compound forms from its elements in rev-vdW-DF2. It has no spin–orbit coupling, whose lowering of a heavy atom would put deposition further downhill. No rate or simulation uses it. Against the tabulated enthalpies of 12 reductions of gaseous halides and oxides by H₂, the mean absolute error was 0.46 eV (20% of the mean size) in ωB97M-V, 0.55 (23%) in ωB97M(2) and 0.35 (15%) in CCSD(T). So ωB97M-V missed our pass mark (0.5 eV and 15%). On the 26 reactions by which the slabs' methods were checked, the mean absolute error was 0.72 eV (21% of the mean size) in ωB97M-V, 0.85 (25%) in ωB97M(2) and 0.32 (9.4%) in CCSD(T). On the 3 that burn ligands, the mean absolute error was 1.68 eV (2.7% of the mean size) in ωB97M-V, 1.68 (2.7%) in ωB97M(2) and 0.32 (2.1%) in CCSD(T) (on the 1 that gave a value). No scored case had Rh or Ir.", "enthalpy_at_25_°C_eV": {"CCSD(T)": -83.18, "ωB97M-V": -90.08, "ωB97M(2)": -89.03}}}, "doses": [{"dose": "Pt(CH3)2(cod)", "sum": "Pt(CH3)2(cod)(g) → Pt(s) + CCHCHCCCHCHC* + 1/2 CCHCHC* + 13/2 H2(g)", "steps": [{"step": "Pt(CH3)2(cod)(g) → Pt(CH3)2(cod)*", "rev-vdW-DF2": [-2.1, 0.0, 3.6, 3.6, 3.6], "r²SCAN+rVV10": [-2.68, 0.0, 3.6, 3.6, 3.6], "optB88-vdW": [-2.19, 0.0, 3.6, 3.6, 3.6], "RPBE": [0.37, 0.37, -6.4, -5.6, -5.0]}, {"step": "Pt(CH3)2(cod)* → Pt(CH3)(cod)* + CH3*, with no saddle by assumption", "note": "Many starts of Pt(CH3)2(cod)* fell apart as they relaxed on the learned potential PET-MAD, so the simulation lets it split and rejoin with no saddle, beside any path that has one. DFT didn't test that.", "reaction_energy_eV": {"rev-vdW-DF2": -0.61, "r²SCAN+rVV10": -0.64, "optB88-vdW": -0.59, "RPBE": -0.8}}, {"step": "Pt(CH3)(cod)* → Pt(cod)* + CH3*", "rev-vdW-DF2": [-0.84, 0.45, 9.0, 9.8, 10.3], "r²SCAN+rVV10": [-0.84, 0.5, 8.4, 9.3, 9.9], "optB88-vdW": [-0.84, 0.5, 8.4, 9.3, 9.9], "RPBE": [-1.31, 0.34, 10.1, 10.7, 11.1], "bonds_at_the_saddle": "Pt–C 2.28 Å", "log10_prefactor": 13.7}, {"step": "Pt(cod)* → Pt(cyclo[CH2CH2CHCHCH2CHCHCH])* + H*", "rev-vdW-DF2": [0.28, 1.15, 2.6, 4.4, 5.7], "r²SCAN+rVV10": [0.07, 1.18, 2.3, 4.1, 5.5], "optB88-vdW": [0.41, 1.16, 2.5, 4.3, 5.6], "RPBE": [0.87, 1.4, -0.1, 2.2, 3.8], "bonds_at_the_saddle": "C–H 1.60 Å", "log10_prefactor": 14.6}, {"step": "Pt(cyclo[CH2CH2CHCHCH2CHCHCH])* → Pt* + cyclo[CH2CH2CHCHCH2CHCHCH]*", "note": "Its top is the highest of several saddles.", "rev-vdW-DF2": [0.52, 1.34, -1.3, 1.2, 2.9], "r²SCAN+rVV10": [0.38, 1.27, -0.6, 1.7, 3.4], "optB88-vdW": [0.56, 1.37, -1.6, 0.9, 2.7], "RPBE": [0.91, 1.77, -5.9, -2.6, -0.3], "bonds_at_the_saddle": "Pt–C 2.69 Å", "log10_prefactor": 12.9}, {"step": "cyclo[CH2CH2CHCHCH2CHCHCH]* → cyclo[CCHCH2CH2CHCHCH2CH]* + H*", "rev-vdW-DF2": [0.06, 0.66, 7.5, 8.5, 9.2], "r²SCAN+rVV10": [-0.06, 0.6, 8.1, 9.0, 9.7], "optB88-vdW": [0.18, 0.77, 6.2, 7.5, 8.4], "RPBE": [0.16, 0.76, 6.4, 7.6, 8.5], "bonds_at_the_saddle": "C–H 1.58 Å", "log10_prefactor": 14.3}, {"step": "cyclo[CCHCH2CH2CHCHCH2CH]* → cyclo[CCH2CH2CHCCHCH2CH]* + H*", "rev-vdW-DF2": [-0.28, 0.48, 9.1, 9.7, 10.2], "r²SCAN+rVV10": [-0.33, 0.47, 9.2, 9.8, 10.2], "optB88-vdW": [-0.15, 0.62, 7.6, 8.5, 9.1], "RPBE": [-0.09, 0.68, 7.0, 8.0, 8.7], "bonds_at_the_saddle": "C–H 1.50 Å", "log10_prefactor": 13.9}, {"step": "cyclo[CCH2CH2CHCCHCH2CH]* → cyclo[CCHCH2CHCCHCH2CH]* + H*", "rev-vdW-DF2": [-0.07, 0.78, 6.0, 7.3, 8.2], "r²SCAN+rVV10": [-0.17, 0.75, 6.4, 7.6, 8.4], "optB88-vdW": [0.05, 0.9, 4.7, 6.2, 7.3], "RPBE": [0.09, 0.93, 4.4, 5.9, 7.0], "bonds_at_the_saddle": "C–H 1.58 Å", "log10_prefactor": 14.1}, {"step": "cyclo[CCHCH2CHCCHCH2CH]* → cyclo[CCCH2CHCCHCH2CH]* + H*", "rev-vdW-DF2": [0.21, 1.02, 3.6, 5.4, 6.6], "r²SCAN+rVV10": [0.05, 0.94, 4.4, 6.0, 7.1], "optB88-vdW": [0.33, 1.13, 2.4, 4.4, 5.7], "RPBE": [0.33, 1.14, 2.4, 4.3, 5.7], "bonds_at_the_saddle": "C–H 1.51 Å", "log10_prefactor": 14.3}, {"step": "cyclo[CCCH2CHCCHCH2CH]* → cyclo[CCCHCH2CHCCHCH]* + H*", "rev-vdW-DF2": [0.11, 1.05, 3.8, 5.5, 6.7], "r²SCAN+rVV10": [0.0, 1.1, 3.3, 5.0, 6.3], "optB88-vdW": [0.21, 1.07, 3.5, 5.3, 6.5], "RPBE": [0.23, 1.1, 3.2, 5.0, 6.3], "bonds_at_the_saddle": "C–H 1.35 Å", "log10_prefactor": 14.7}, {"step": "cyclo[CCCHCH2CHCCHCH]* → CCHCH2CHCCHCHC*", "rev-vdW-DF2": [-0.67, 1.03, 2.8, 4.7, 6.0], "r²SCAN+rVV10": [-0.81, 1.03, 2.8, 4.7, 6.0], "optB88-vdW": [-0.71, 0.99, 3.2, 5.0, 6.3], "RPBE": [-0.81, 0.97, 3.5, 5.2, 6.5], "bonds_at_the_saddle": "C–C 1.98 Å", "log10_prefactor": 13.7}, {"step": "CCHCH2CHCCHCHC* → CCHCHCHCCHCHC* + H*", "rev-vdW-DF2": [0.18, 1.07, 3.5, 5.3, 6.5], "r²SCAN+rVV10": [0.1, 1.13, 2.9, 4.7, 6.0], "optB88-vdW": [0.25, 1.11, 3.1, 4.9, 6.2], "RPBE": [0.31, 1.17, 2.5, 4.4, 5.7], "bonds_at_the_saddle": "C–H 1.52 Å", "log10_prefactor": 14.7}, {"step": "CCHCHCHCCHCHC* → CCHCHCCCHCHC* + H*", "rev-vdW-DF2": [0.01, 0.72, 7.1, 8.2, 9.0], "r²SCAN+rVV10": [0.04, 0.85, 5.7, 7.0, 8.0], "optB88-vdW": [-0.03, 0.68, 7.5, 8.6, 9.3], "RPBE": [-0.25, 0.49, 9.5, 10.2, 10.7], "bonds_at_the_saddle": "C–H 1.50 Å", "log10_prefactor": 14.5}, {"step": "CH3* → CH2* + H*", "times": "2", "rev-vdW-DF2": [0.09, 0.7, 5.6, 6.7, 7.5], "r²SCAN+rVV10": [-0.02, 0.63, 6.4, 7.3, 8.0], "optB88-vdW": [0.22, 0.83, 4.2, 5.6, 6.5], "RPBE": [0.28, 0.88, 3.7, 5.2, 6.2], "bonds_at_the_saddle": "C–H 1.54 Å", "log10_prefactor": 12.9}, {"step": "CH2* → CH* + H*", "times": "2", "rev-vdW-DF2": [-0.62, 0.18, 12.1, 12.3, 12.4], "r²SCAN+rVV10": [-0.77, 0.08, 13.0, 13.1, 13.1], "optB88-vdW": [-0.5, 0.28, 11.0, 11.3, 11.6], "RPBE": [-0.52, 0.27, 11.2, 11.5, 11.7], "bonds_at_the_saddle": "C–H 1.35 Å", "log10_prefactor": 13.9}, {"step": "CH* → C* + H*", "times": "1/2", "rev-vdW-DF2": [0.46, 1.2, 1.6, 3.6, 5.1], "r²SCAN+rVV10": [0.29, 1.1, 2.6, 4.5, 5.8], "optB88-vdW": [0.55, 1.3, 0.5, 2.8, 4.4], "RPBE": [0.61, 1.36, -0.1, 2.2, 3.9], "bonds_at_the_saddle": "C–H 1.54 Å", "log10_prefactor": 14.2}, {"step": "2 CH* → C2H2*", "times": "1/2", "note": "Its lowest proposed path had no saddle. Any further barrier is the height of a pose on that path over the lowest one.", "rev-vdW-DF2": [0.65, 1.58, -3.9, -0.9, 1.2], "r²SCAN+rVV10": [0.79, 1.68, -5.0, -1.8, 0.4], "optB88-vdW": [0.61, 1.58, -3.9, -0.9, 1.2], "RPBE": [0.66, 1.61, -4.2, -1.2, 0.9], "log10_prefactor": 13.0}, {"step": "C2H2* + C* → CHCHC*", "times": "1/2", "rev-vdW-DF2": [0.11, 1.41, -1.6, 1.0, 2.8], "r²SCAN+rVV10": [0.22, 1.59, -3.5, -0.6, 1.5], "optB88-vdW": [0.08, 1.36, -1.1, 1.4, 3.2], "RPBE": [0.05, 1.35, -0.9, 1.5, 3.3], "bonds_at_the_saddle": "C–C 2.11 Å", "log10_prefactor": 13.4}, {"step": "CHCHC* + CH* → CHCHCHC*", "times": "1/2", "rev-vdW-DF2": [0.14, 1.3, -0.8, 1.6, 3.3], "r²SCAN+rVV10": [0.37, 1.46, -2.4, 0.3, 2.2], "optB88-vdW": [-0.01, 1.34, -1.1, 1.3, 3.1], "RPBE": [-0.04, 1.37, -1.4, 1.1, 2.9], "bonds_at_the_saddle": "C–C 2.03 Å", "log10_prefactor": 13.1}, {"step": "CHCHCHC* → CCHCHC* + H*", "times": "1/2", "rev-vdW-DF2": [-0.17, 0.46, 9.1, 9.7, 10.2], "r²SCAN+rVV10": [-0.39, 0.29, 10.9, 11.2, 11.5], "optB88-vdW": [0.06, 0.71, 6.5, 7.6, 8.4], "RPBE": [0.11, 0.77, 5.8, 7.1, 7.9], "bonds_at_the_saddle": "C–H 1.51 Å", "log10_prefactor": 13.8}, {"step": "2 H* → H2*, with no saddle by assumption", "times": "13/2", "note": "Many starts of H2* fell apart as they relaxed on the learned potential PET-MAD, so the simulation lets it split and rejoin with no saddle, beside any path that has one. DFT didn't test that.", "reaction_energy_eV": {"rev-vdW-DF2": 0.86, "r²SCAN+rVV10": 1.13, "optB88-vdW": 0.69, "RPBE": 0.65}}, {"step": "H2* → H2(g)", "times": "13/2", "rev-vdW-DF2": [0.06, 0.06, 11.6, 11.6, 11.5], "r²SCAN+rVV10": [0.08, 0.08, 11.4, 11.4, 11.3], "optB88-vdW": [0.07, 0.07, 11.5, 11.5, 11.4], "RPBE": [-0.04, 0.0, 12.7, 12.4, 12.3], "log10_prefactor": 12.1}, {"step": "Pt* → Pt(s)", "reaction_energy_eV": {"rev-vdW-DF2": -1.16, "r²SCAN+rVV10": -1.13, "optB88-vdW": -1.11, "RPBE": -1.03}}]}, {"dose": "O3", "sum": "CCHCHCCCHCHC* + 1/2 CCHCHC* + 45/2 O3(g) → 10 CO2(g) + 45/2 O2(g) + 5/2 H2O(g)", "steps": [{"step": "O3(g) → O3*", "times": "45/2", "rev-vdW-DF2": [-1.86, 0.0, 5.1, 5.0, 5.0], "r²SCAN+rVV10": [-2.28, 0.0, 5.1, 5.0, 5.0], "optB88-vdW": [-1.93, 0.0, 5.1, 5.0, 5.0], "RPBE": [-1.02, 0.0, 5.1, 5.0, 5.0]}, {"step": "O3* → O2* + O*, with no saddle by assumption", "times": "45/2", "note": "Many starts of O3* fell apart as they relaxed on the learned potential PET-MAD, so the simulation lets it split and rejoin with no saddle, beside any path that has one. DFT didn't test that.", "reaction_energy_eV": {"rev-vdW-DF2": -1.66, "r²SCAN+rVV10": -1.98, "optB88-vdW": -1.62, "RPBE": -1.3}}, {"step": "O2* → O2(g)", "times": "45/2", "rev-vdW-DF2": [0.86, 0.86, 8.1, 9.6, 10.6], "r²SCAN+rVV10": [0.94, 0.94, 7.3, 8.9, 10.1], "optB88-vdW": [0.85, 0.85, 8.3, 9.8, 10.8], "RPBE": [0.02, 0.02, 13.0, 13.1, 13.1], "log10_prefactor": 17.2}, {"step": "CCHCHCCCHCHC* + O* → CCHCHC(O)CCHCHC*", "rev-vdW-DF2": [-0.35, 1.03, 2.2, 4.1, 5.4], "r²SCAN+rVV10": [-0.36, 1.21, 0.2, 2.4, 4.0], "optB88-vdW": [-0.18, 1.03, 2.1, 4.0, 5.3], "RPBE": [-0.23, 1.09, 1.5, 3.5, 4.9], "bonds_at_the_saddle": "C–O 2.02 Å", "log10_prefactor": 13.1}, {"step": "CCHCHC(O)CCHCHC* → CCHCHCO* + CCHCHC*", "rev-vdW-DF2": [-0.47, 0.88, 4.1, 5.7, 6.8], "r²SCAN+rVV10": [-0.54, 0.86, 4.4, 5.9, 7.0], "optB88-vdW": [-0.56, 0.94, 3.5, 5.2, 6.4], "RPBE": [-0.71, 0.96, 3.3, 5.1, 6.3], "bonds_at_the_saddle": "C–C 1.97 Å", "log10_prefactor": 13.5}, {"step": "CCHCHCO* → CHCHC* + CO*", "times": "5/2", "rev-vdW-DF2": [-0.48, 0.82, 4.9, 6.4, 7.4], "r²SCAN+rVV10": [-0.74, 0.72, 6.0, 7.2, 8.1], "optB88-vdW": [-0.28, 0.94, 3.6, 5.3, 6.4], "RPBE": [-0.19, 1.04, 2.6, 4.4, 5.7], "bonds_at_the_saddle": "C–C 2.10 Å", "log10_prefactor": 13.6}, {"step": "CCHCHC* + O* → CCHCHCO*", "times": "3/2", "rev-vdW-DF2": [-0.78, 1.65, -3.8, -0.8, 1.4], "r²SCAN+rVV10": [-0.42, 2.03, -7.9, -4.1, -1.5], "optB88-vdW": [-1.03, 1.51, -2.3, 0.4, 2.4], "RPBE": [-1.4, 1.39, -1.1, 1.5, 3.3], "bonds_at_the_saddle": "C–O 1.97 Å", "log10_prefactor": 13.7}, {"step": "CHCHC* + O* → CCHCHO*", "times": "5/2", "rev-vdW-DF2": [-0.84, 1.17, 0.9, 3.1, 4.6], "r²SCAN+rVV10": [-0.65, 1.36, -1.1, 1.4, 3.1], "optB88-vdW": [-0.93, 1.13, 1.3, 3.4, 4.8], "RPBE": [-1.1, 1.12, 1.4, 3.5, 4.9], "bonds_at_the_saddle": "C–O 2.51 Å", "log10_prefactor": 13.3}, {"step": "CCHCHO* → CCHCO* + H*", "times": "5/2", "rev-vdW-DF2": [-0.35, 0.56, 8.8, 9.7, 10.3], "r²SCAN+rVV10": [-0.41, 0.59, 8.6, 9.4, 10.1], "optB88-vdW": [-0.26, 0.64, 8.0, 9.0, 9.7], "RPBE": [-0.38, 0.51, 9.4, 10.2, 10.7], "bonds_at_the_saddle": "C–H 1.50 Å", "log10_prefactor": 14.6}, {"step": "CCHCO* → CHC* + CO*", "times": "5/2", "rev-vdW-DF2": [0.0, 0.87, 5.2, 6.7, 7.8], "r²SCAN+rVV10": [-0.14, 0.86, 5.3, 6.8, 7.9], "optB88-vdW": [0.07, 0.85, 5.3, 6.9, 7.9], "RPBE": [0.09, 0.89, 5.0, 6.6, 7.7], "bonds_at_the_saddle": "C–C 2.21 Å", "log10_prefactor": 14.4}, {"step": "CHC* + O* → CHCO*", "times": "5/2", "rev-vdW-DF2": [-1.59, 1.23, -0.4, 1.9, 3.5], "r²SCAN+rVV10": [-1.31, 1.42, -2.4, 0.3, 2.1], "optB88-vdW": [-1.7, 1.2, -0.1, 2.2, 3.8], "RPBE": [-2.02, 1.18, 0.2, 2.4, 3.9], "bonds_at_the_saddle": "C–O 2.05 Å", "log10_prefactor": 12.8}, {"step": "CHCO* → CO* + CH*", "times": "5/2", "rev-vdW-DF2": [-1.0, 0.75, 6.0, 7.4, 8.3], "r²SCAN+rVV10": [-1.16, 0.69, 6.7, 7.9, 8.8], "optB88-vdW": [-0.95, 0.79, 5.6, 7.0, 8.0], "RPBE": [-0.95, 0.76, 5.9, 7.3, 8.2], "bonds_at_the_saddle": "C–C 1.87 Å", "log10_prefactor": 13.9}, {"step": "CH* + O* → HCO*", "times": "5/2", "rev-vdW-DF2": [-0.27, 1.68, -4.6, -1.5, 0.7], "r²SCAN+rVV10": [0.0, 1.9, -6.9, -3.4, -0.9], "optB88-vdW": [-0.39, 1.69, -4.7, -1.5, 0.7], "RPBE": [-0.67, 1.65, -4.2, -1.2, 1.0], "bonds_at_the_saddle": "C–O 1.88 Å", "log10_prefactor": 13.3}, {"step": "HCO* → CO* + H*", "times": "5/2", "rev-vdW-DF2": [-1.01, 0.27, 10.5, 10.8, 11.0], "r²SCAN+rVV10": [-1.18, 0.26, 10.6, 10.9, 11.1], "optB88-vdW": [-0.87, 0.32, 9.9, 10.3, 10.6], "RPBE": [-0.85, 0.33, 9.9, 10.3, 10.6], "bonds_at_the_saddle": "C–H 1.26 Å", "log10_prefactor": 13.2}, {"step": "CO* + O* → CO2*", "times": "10", "rev-vdW-DF2": [-0.09, 1.02, 2.1, 4.0, 5.4], "r²SCAN+rVV10": [0.17, 1.14, 0.8, 3.0, 4.5], "optB88-vdW": [-0.21, 0.98, 2.5, 4.4, 5.7], "RPBE": [-0.72, 0.95, 2.9, 4.7, 6.0], "bonds_at_the_saddle": "O–C 1.96 Å", "log10_prefactor": 13.0}, {"step": "CO2* → CO2(g)", "times": "10", "rev-vdW-DF2": [0.17, 0.17, 12.3, 12.5, 12.6], "r²SCAN+rVV10": [0.26, 0.26, 11.4, 11.7, 11.9], "optB88-vdW": [0.23, 0.23, 11.7, 12.0, 12.2], "RPBE": [-0.1, 0.0, 13.0, 13.1, 13.1], "log10_prefactor": 14.0}, {"step": "H* + O* → OH*", "times": "5", "rev-vdW-DF2": [0.03, 1.01, 2.4, 4.3, 5.7], "r²SCAN+rVV10": [0.15, 1.2, 0.3, 2.6, 4.2], "optB88-vdW": [-0.04, 0.97, 2.8, 4.7, 6.0], "RPBE": [-0.11, 0.94, 3.2, 5.0, 6.2], "bonds_at_the_saddle": "O–H 1.64 Å", "log10_prefactor": 13.2}, {"step": "2 OH* → H2O* + O*", "times": "5/2", "rev-vdW-DF2": [-0.62, 0.0, 13.0, 13.1, 13.1], "r²SCAN+rVV10": [-0.6, 0.0, 13.0, 13.1, 13.1], "optB88-vdW": [-0.62, 0.0, 13.0, 13.1, 13.1], "RPBE": [-0.71, 0.0, 13.0, 13.1, 13.1], "bonds_at_the_saddle": "O–H 1.18 Å, H–O 1.24 Å", "log10_prefactor": 13.1}, {"step": "H2O* → H2O(g)", "times": "5/2", "rev-vdW-DF2": [0.4, 0.4, 11.0, 11.5, 11.9], "r²SCAN+rVV10": [0.54, 0.54, 9.5, 10.3, 10.8], "optB88-vdW": [0.41, 0.41, 10.9, 11.5, 11.8], "RPBE": [-0.01, 0.0, 13.0, 13.1, 13.1], "log10_prefactor": 15.1}]}]}, "competing_reactions": {"fastest_steps_of_each_reactant_and_ligand": {"Pt(CH3)2(cod)*": [{"step": "Pt(CH3)2(cod)* → Pt(CH3)(cod)* + CH3*, with no saddle by assumption", "values": "as above"}, {"step": "Pt(CH3)2(cod)* → Pt(CH3)2* + cod*", "note": "Its lowest proposed path only rose, with no saddle, so the barrier is a lower bound for that path.", "rev-vdW-DF2": [-0.49, 0.33, 10.9, 11.5, 11.9], "r²SCAN+rVV10": [-0.6, 0.36, 10.5, 11.2, 11.7], "optB88-vdW": [-0.43, 0.24, 11.9, 12.3, 12.6], "RPBE": [-0.66, 0.02, 13.0, 13.1, 13.1], "log10_prefactor": 14.4}, {"step": "Pt(CH3)2(cod)* → Pt(cyclo[CH2CH2CHCHCH2CHCHCH])(CH3)2* + H*", "rev-vdW-DF2": [-0.47, 0.51, 9.6, 10.4, 11.0], "r²SCAN+rVV10": [-0.65, 0.5, 9.6, 10.4, 11.0], "optB88-vdW": [-0.33, 0.49, 9.8, 10.6, 11.1], "RPBE": [-0.28, 0.45, 10.2, 10.9, 11.4], "bonds_at_the_saddle": "C–H 2.58 Å", "log10_prefactor": 14.9}, {"step": "Pt(CH3)2(cod)* → Pt(CH3)2(cod)(g)", "rev-vdW-DF2": [2.1, 2.1, -3.2, 0.6, 3.3], "r²SCAN+rVV10": [2.68, 2.68, -9.4, -4.5, -1.1], "optB88-vdW": [2.19, 2.19, -4.1, -0.2, 2.6], "RPBE": [-0.37, 0.0, 13.0, 13.1, 13.1], "log10_prefactor": 19.1}], "O3*": [{"step": "O3* → O2* + O*", "rev-vdW-DF2": [-1.66, 0.07, 11.7, 11.8, 11.9], "r²SCAN+rVV10": [-1.98, 0.06, 11.8, 11.9, 12.0], "optB88-vdW": [-1.62, 0.09, 11.5, 11.7, 11.8], "RPBE": [-1.3, 0.12, 11.2, 11.4, 11.6], "bonds_at_the_saddle": "O–O 1.45 Å", "log10_prefactor": 12.5}, {"step": "O3* → O3(g)", "rev-vdW-DF2": [1.86, 1.86, -2.6, 0.7, 3.0], "r²SCAN+rVV10": [2.28, 2.28, -7.1, -3.0, -0.1], "optB88-vdW": [1.93, 1.93, -3.4, 0.1, 2.5], "RPBE": [1.02, 1.02, 6.3, 8.1, 9.3], "log10_prefactor": 17.0}], "CH3*": [{"step": "CH3* → CH2* + H*", "values": "as above"}, {"step": "CH3* + O* → CH2* + OH*", "rev-vdW-DF2": [0.12, 1.46, -2.0, 0.5, 2.2], "r²SCAN+rVV10": [0.13, 1.6, -3.4, -0.7, 1.2], "optB88-vdW": [0.19, 1.54, -2.8, -0.2, 1.6], "RPBE": [0.17, 1.55, -2.8, -0.2, 1.6], "bonds_at_the_saddle": "C–H 1.36 Å, H–O 1.22 Å", "log10_prefactor": 13.3}, {"step": "CH3* → CH3(g)", "rev-vdW-DF2": [2.28, 2.28, -7.2, -3.2, -0.5], "r²SCAN+rVV10": [2.24, 2.24, -6.8, -2.9, -0.2], "optB88-vdW": [2.25, 2.25, -6.9, -3.0, -0.3], "RPBE": [1.75, 1.75, -1.6, 1.4, 3.5], "log10_prefactor": 16.8}], "cod*": [{"step": "cod* → cyclo[CH2CH2CHCHCH2CHCHCH]* + H*", "rev-vdW-DF2": [-0.33, 0.67, 7.5, 8.5, 9.3], "r²SCAN+rVV10": [-0.48, 0.72, 7.1, 8.1, 8.9], "optB88-vdW": [-0.2, 0.68, 7.5, 8.5, 9.2], "RPBE": [-0.11, 0.73, 6.9, 8.1, 8.8], "bonds_at_the_saddle": "C–H 1.53 Å", "log10_prefactor": 14.4}, {"step": "cod* + O* → cyclo[CH2CH2CHCHCH2CHCHCH]* + OH*", "rev-vdW-DF2": [-0.3, 0.98, 3.7, 5.3, 6.5], "r²SCAN+rVV10": [-0.34, 1.02, 3.3, 5.0, 6.2], "optB88-vdW": [-0.24, 0.99, 3.6, 5.2, 6.4], "RPBE": [-0.22, 1.06, 2.8, 4.6, 5.9], "bonds_at_the_saddle": "C–H 1.32 Å, H–O 1.25 Å", "log10_prefactor": 13.9}, {"step": "cod* → cod(g)", "rev-vdW-DF2": [2.21, 2.21, -3.9, 0.2, 3.0], "r²SCAN+rVV10": [2.73, 2.73, -9.4, -4.4, -0.9], "optB88-vdW": [2.14, 2.14, -3.2, 0.8, 3.5], "RPBE": [0.17, 0.17, 13.0, 13.1, 13.1], "log10_prefactor": 19.6}]}, "the_precursor_alone": {"about": "One dose and purge of the precursor on the clean face at 400 °C, in rev-vdW-DF2's simulation.", "gases_given_off_less_taken_up_per_nm2": {"H2(g)": 14, "Pt(CH3)2(cod)(g)": -2.4, "C2H2(g)": 0.18, "cod(g)": 0.14, "CH4(g)": 0.11}, "left_on_each_nm2": {"CCHCHCHCCHCHC*": 2.3, "CCHCHC*": 0.59, "CCHCHCHC*": 0.21, "CHCCHCHC*": 0.19}, "one_of_its_routes": "Pt(CH3)2(cod)(g) → Pt(s) + CCHCHCHCCHCHC* + 1/2 CCHCHC* + 6 H2(g)", "steps": [{"step": "Pt(CH3)2(cod)(g) → Pt(CH3)2(cod)*", "values": "as above"}, {"step": "Pt(CH3)2(cod)* → Pt(CH3)(cod)* + CH3*, with no saddle by assumption", "values": "as above"}, {"step": "Pt(CH3)(cod)* → Pt(cod)* + CH3*", "values": "as above"}, {"step": "Pt(cod)* → Pt(cyclo[CH2CH2CHCHCH2CHCHCH])* + H*", "values": "as above"}, {"step": "Pt(cyclo[CH2CH2CHCHCH2CHCHCH])* → Pt* + cyclo[CH2CH2CHCHCH2CHCHCH]*", "values": "as above"}, {"step": "cyclo[CH2CH2CHCHCH2CHCHCH]* → cyclo[CCHCH2CH2CHCHCH2CH]* + H*", "values": "as above"}, {"step": "cyclo[CCHCH2CH2CHCHCH2CH]* → cyclo[CCH2CH2CHCCHCH2CH]* + H*", "values": "as above"}, {"step": "cyclo[CCH2CH2CHCCHCH2CH]* → cyclo[CCHCH2CHCCHCH2CH]* + H*", "values": "as above"}, {"step": "cyclo[CCHCH2CHCCHCH2CH]* → cyclo[CCCH2CHCCHCH2CH]* + H*", "values": "as above"}, {"step": "cyclo[CCCH2CHCCHCH2CH]* → cyclo[CCCHCH2CHCCHCH]* + H*", "values": "as above"}, {"step": "cyclo[CCCHCH2CHCCHCH]* → CCHCH2CHCCHCHC*", "values": "as above"}, {"step": "CCHCH2CHCCHCHC* → CCHCHCHCCHCHC* + H*", "values": "as above"}, {"step": "CH3* → CH2* + H*", "times": "2", "values": "as above"}, {"step": "CH2* → CH* + H*", "times": "2", "values": "as above"}, {"step": "CH* → C* + H*", "values": "as above"}, {"step": "2 CH* → C2H2*", "times": "1/2", "values": "as above"}, {"step": "C2H2* + C* → CHCHC*", "times": "1/2", "values": "as above"}, {"step": "CHCHC* + C* → CCHCHC*", "times": "1/2", "rev-vdW-DF2": [-0.48, 1.35, -1.1, 1.4, 3.2], "r²SCAN+rVV10": [-0.31, 1.56, -3.3, -0.5, 1.5], "optB88-vdW": [-0.5, 1.33, -0.9, 1.5, 3.3], "RPBE": [-0.54, 1.31, -0.7, 1.7, 3.4], "bonds_at_the_saddle": "C–C 2.19 Å", "log10_prefactor": 13.3}, {"step": "2 H* → H2*, with no saddle by assumption", "times": "6", "values": "as above"}, {"step": "H2* → H2(g)", "times": "6", "values": "as above"}, {"step": "Pt* → Pt(s)", "values": "as above"}]}, "by_thermodynamics": {"about": "Each reactant's most favourable overall reaction by itself or with the film, whatever its rate, among the calculated solids and this network's gases, by rev-vdW-DF2's free energy at 300 °C.", "Pt(CH3)2(cod)": {"reaction": "Pt(CH3)2(cod)(g) → Pt(s) + 11/2 C(s) + 9/2 CH4(g)", "electronic energy, and free energy at 200, 300 and 400 °C with each gas at 1 bar, in eV": {"rev-vdW-DF2": [-4.5, -6.96, -7.41, -7.86], "r²SCAN+rVV10": [-4.66, -7.12, -7.57, -8.02], "optB88-vdW": [-4.57, -7.03, -7.49, -7.93], "RPBE": [-4.2, -6.66, -7.12, -7.56]}, "agreement": "The functionals agree on the sign at 300 °C, where they differ by up to 0.45 eV, or 6% of its mean size."}, "O3": {"reaction": "9/4 Pt(s) + O3(g) → 3/4 Pt3O4(s)", "electronic energy, and free energy at 200, 300 and 400 °C with each gas at 1 bar, in eV": {"rev-vdW-DF2": [-4.14, -3.08, -2.87, -2.67], "r²SCAN+rVV10": [-4.86, -3.79, -3.58, -3.38], "optB88-vdW": [-4.56, -3.5, -3.29, -3.09], "RPBE": [-3.02, -1.95, -1.74, -1.54]}, "agreement": "The functionals agree on the sign at 300 °C, where they differ by up to 1.84 eV, or 64% of its mean size."}}, "decomposition_in_the_gas": {"method": "Single points in Gaussian bases in our DFT code, on PBE0-D3(BJ) structures, for the single steps that a search with the learned potential OrbMol-v2 found likeliest. Saddles have transition-state theory's rates, and bonds that break without one a ceiling, from rejoining at every collision. The rates are for 10 Pa of the vapour in 100 Pa of N2, and are forward ones alone, so less is lost where the products rejoin. Surfaces, chains and routes of several steps aren't counted, and can be far faster. Against 5 measured rates of silanes' and aluminium alkyls' eliminations at high pressure, the rates were off by a mean factor of 18.1 in ωB97M-V, 19.8 in PBE0-D3(BJ) and 86.0 in r²SCAN-D4. As free-energy barriers, in ωB97M-V, 8 differences between them of over 0.2 eV (0.68 on average) were 29% off, and 100% had the right sign. So ωB97M-V missed our pass mark (tenfold, with differences under 50% off and 85% right in sign). No transition metal's rate was checked, nor the slowing at low pressure. These rates aren't in the simulation.", "Pt(CH3)2(cod)": {"fastest_at_400_°C": "Pt(CH3)2(cod) → Pt(CH3)2 + cod", "doubts": ["The total lacks Pt(CH3)2(cod) → Pt(cod) + C2H6, which has no rate but may be faster.", "A cyclic diene can pass its hydrogens to the metal and on to another ligand, or lose them as H2, in several steps, which the total lacks."], "log10 of a ceiling on the calculated channels' forward rate per second at 200, 300 and 400 °C": {"ωB97M-V": [-5.3, -0.9, 2.2], "PBE0-D3(BJ)": [-5.6, -1.1, 2.0], "r²SCAN-D4": [-6.0, -1.4, 1.7], "ωB97M(2)": [-8.2, -3.2, 0.2], "CCSD(T)": [-5.4, -0.9, 2.2]}}, "O3": {"fastest_at_400_°C": "O3 → O2 + O", "log10 of a ceiling on the calculated channels' forward rate per second at 200, 300 and 400 °C": {"ωB97M-V": [0.5, 1.8, 2.7], "PBE0-D3(BJ)": [0.5, 1.8, 2.7], "r²SCAN-D4": [-1.4, 0.2, 1.4], "ωB97M(2)": [0.3, 1.6, 2.5], "CCSD(T)": [-1.6, 0.1, 1.3]}}}}, "simulated_growth": {"about": "Simulated every 25 °C. Growth is the metal's atoms a nm² in the last cycle, and counts from 0.15. It's unlimited, as in chemical vapour deposition, if it's over 30 or if a dose of the precursor by itself still deposits over a quarter as much after 200 to 1,900 s of it, on the shared steps, which lack any traps or routes that this cycle's add. That deposit may then still be changing, by tenfold or more. What one reactant deposits otherwise is named at about that share, and etching is a net loss of the metal. Such rates assume an endless supply of gas. Self-limited growth needn't be saturated, since the cycle may clear the residues that stop a reactant by itself. A window is where growth is self-limited, the metal's share of the deposit is within 9 at.% of the film's, the precursor doesn't go on depositing with its residues, and no foreign solid is named. One is named only if it's favoured at the end of every dose (in unlimited growth, of the precursor's), among the elements and the incomplete set of compounds, nearly all binary, that were calculated. The face also has to hold over one atom a nm² of each of its foreign elements, even if only in whole ligands, so a solid may be favoured within a window too. Of several, the one that gains most for each of its atoms is named, though another may be more stable. Where the cycles swing, and no solid passes that test in all of them, one that passes it in over half of them is named. All four functionals put every checked deposition from a halide, a carbonyl or RuO4 too far uphill, by about half of its enthalpy's mean size, so a lack of growth, or etching, may be false even where they agree.", "doubt": "Its outcome depends on steps whose tops weren't found. As the precursor lands, a ligand already lets go of much of its hold on the metal, so its binding includes that, and its first barriers aren't those of the whole molecule. Whether a search finds such a form is partly chance, and can make similar precursors' binding differ by over 2 eV. The precursor's carbon has no sink in the model's main runs, so any that stays shuts the face, and limits the growth by assumption. A lack of deposition by the precursor alone, or a window's upper end, is therefore no sign that it's stable. In the other limit, if its carbon can also become graphite with no barrier, which may be too easy, the precursor alone first goes on depositing at 450 °C in rev-vdW-DF2. Only bare C atoms and chains become graphite, so any other fragments can jam the face, and delay that by over 100 K. PtO2 leaves as fast as its vapour pressure in the model allows at 425 to 650 °C in rev-vdW-DF2; 625 to 650 °C in r²SCAN+rVV10; 450 to 650 °C in optB88-vdW; 75 to 300 °C in RPBE. That rate is an upper bound, and the pressure can be several powers of ten off, so any etching, onset or end of growth there is unsure. At 150 °C in optB88-vdW the cycles don't settle, but swing, and their mean is given. Such swings need the model's uniform layer, and may not be real. Up to 400 °C the film is etched as PtO2 in only some functionals (100 to 400 °C in RPBE), so that may be their error. At 100 °C that gas's vapour pressure is about 1e-25 Pa in rev-vdW-DF2, 1e-36 Pa in r²SCAN+rVV10, 1e-27 Pa in optB88-vdW and 1e-5 Pa in RPBE. Near or below the simulated amounts of O*, DFT's layers rebuild the face or react, so their saturation is unsure, and a real face may go on reacting.", "rev-vdW-DF2": {"outcomes": {"50 to 150 °C": "no growth of Pt, with solid PtO2 favoured", "175 °C": "self-limited growth, with solid Pt3O4 favoured", "200 to 475 °C": "self-limited growth", "500 to 650 °C": "etching"}, "°C": [100, 150, 200, 250, 300, 350, 400], "Pt in a cycle": [0, 0.0091, 1.4, 2.2, 2.4, 2.4, 2.4], "Pt from the precursor alone, with no sink for its carbon": [0, 0.011, 0, 0, 0, 0, 0.013], "Pt from the precursor alone, if its residues can form solids, and its carbon graphite, with no barrier": [0, 0.011, 0.0078, 0, 0, 0, 0], "still_changing_in_the_last_cycle": "150 °C", "C left in broken ligands by its first dose": [9.6, 16, 18, 21, 23, 23, 23], "at_150_°C_where_the_cycles_give_no_growth": {"left_on_each_nm2": {"O*": 8.9, "PtO(cod)*": 2.3, "PtO2*": 1.1, "Pt(cyclo[CH2CH2CHCHCH2CHCHCH])*": 0.24}, "most_limiting_step": "The face is still slowly filling with C, of which the doses remove less than they bring."}}, "r²SCAN+rVV10": {"outcomes": {"50 to 150 °C": "no growth of Pt, with solid PtO2 favoured", "175 to 650 °C": "self-limited growth"}, "°C": [100, 150, 200, 250, 300, 350, 400], "Pt in a cycle": [0, 0, 2.0, 2.2, 2.5, 2.7, 2.6], "Pt from the precursor alone, with no sink for its carbon": [0, 0.02, 0, 0, 0, 0, 0.0074], "Pt from the precursor alone, if its residues can form solids, and its carbon graphite, with no barrier": [0, 0.027, 0, 0, 0, 0, 0], "still_changing_in_the_last_cycle": "125 °C", "earlier_cycles_that_did_grow_where_the_last_doesn't,_if_ten_or_more": {"150 °C": 12}, "C left in broken ligands by its first dose": [12, 17, 18, 20, 22, 22, 22], "at_150_°C_where_the_cycles_give_no_growth": {"left_on_each_nm2": {"O*": 12, "PtO(cod)*": 2.5}, "most_limiting_step": "Pt(CH3)(cod)* → Pt(CH3)* + cod*, in the dose and purge of Pt(CH3)2(cod). Its barrier on the bare face is 0.58 eV. Made ten times faster both ways, it raises the growth a few cycles later from 2.5e-05 to 4.7e-05, the most of 1 tried that pile up no residue. Over the last 20 of 200 more cycles the mean growth is 9.4e-06 with that haste, and 1.5e-06 without."}}, "optB88-vdW": {"outcomes": {"50 to 150 °C": "no growth of Pt, with solid PtO2 favoured", "175 °C": "self-limited growth, with solid Pt3O4 favoured", "200 to 225 °C": "self-limited growth", "250 °C": "self-limited growth, with solid C favoured", "275 to 500 °C": "self-limited growth", "525 to 650 °C": "etching"}, "°C": [100, 150, 200, 250, 300, 350, 400], "Pt in a cycle": [0, 0.01, 1.0, 0.99, 2.8, 2.7, 2.7], "Pt from the precursor alone, with no sink for its carbon": [0, 0.007, 0.013, 0, 0, 0, 0], "Pt from the precursor alone, if its residues can form solids, and its carbon graphite, with no barrier": [0, 0.007, 0.022, 0, 0, 0.021, 3.4], "where_the_layer_swings_from_cycle_to_cycle_so_that_the_last_ones'_mean_is_given": "150 °C", "C left in broken ligands by its first dose": [5.8, 14, 17, 21, 24, 24, 24], "at_150_°C_where_the_cycles_give_no_growth": {"left_on_each_nm2": {"O*": 4.4, "PtO2*": 2.8, "PtO(cod)*": 2.1, "Pt(cyclo[CH2CH2CHCHCH2CHCHCH])*": 0.41}}}, "RPBE": {"outcomes": {"50 to 75 °C": "no growth of Pt, with solid Pt3O4 favoured", "100 °C": "etching", "125 °C": "etching, with solid Pt3O4 favoured", "150 to 650 °C": "etching"}, "°C": [100, 150, 200, 250, 300, 350, 400], "Pt in a cycle": [-1.2, -260, -21000, -730000, -4600000, -5800000, -6200000], "Pt from the precursor alone, with no sink for its carbon": [0, 0, 0, 0, 0, 0, 0], "Pt from the precursor alone, if its residues can form solids, and its carbon graphite, with no barrier": [0, 0, 0, 0, 0, 0, 0], "C left in broken ligands by its first dose": [0, 0, 0, 0, 0, 0, 0], "at_75_°C_where_the_cycles_give_no_growth": {"left_on_each_nm2": {"PtO2*": 4.5}}}, "rev-vdW-DF2, if every adsorbate crowds every other": {"50 to 150 °C": "no growth of Pt, with solid PtO2 favoured", "175 to 200 °C": "self-limited growth", "225 to 250 °C": "self-limited growth, with solid C favoured", "275 to 475 °C": "self-limited growth", "500 to 650 °C": "etching"}}, "one_simulated_cycle": {"about": "Cycle 3 of rev-vdW-DF2's simulation at 300 °C, on each nm². Only the largest amounts are given.", "doses": [{"dose": "Pt(CH3)2(cod)", "gases_given_off_less_taken_up": {"H2(g)": 11, "H2O(g)": 3.8, "Pt(CH3)2(cod)(g)": -2.4, "CO(g)": 0.54, "CO2(g)": 0.41, "C2H2(g)": 0.38, "CH4(g)": 0.1}, "left_after_its_purge": {"CCHCHCCCHCHC*": 1.9, "CCHCHC*": 1.5}}, {"dose": "O3", "gases_given_off_less_taken_up": {"O2(g)": 7800000, "O3(g)": -5200000, "CO2(g)": 19, "H2O(g)": 5.4, "CO(g)": 2.5}, "left_after_its_purge": {"O*": 5.1}}]}, "simulated_window_up_to_400_°C": {"rev-vdW-DF2": "200 to 400 °C", "r²SCAN+rVV10": "175 to 400 °C", "optB88-vdW": "200 to 225 and 275 to 400 °C", "RPBE": "none", "agreement": "The functionals disagree on whether there is one.", "rev-vdW-DF2, if every adsorbate crowds every other": "175 to 200 and 275 to 400 °C", "rev-vdW-DF2, if the steps whose tops weren't found have no barrier": "200 to 225 and 275 to 400 °C", "what the precursor's own deposition leaves of each window if its carbon can also become graphite with no barrier": {"rev-vdW-DF2": "200 to 400 °C", "r²SCAN+rVV10": "175 to 400 °C", "optB88-vdW": "200 to 225 and 275 to 375 °C"}, "caveat": "Within rev-vdW-DF2's window, a long dose of the precursor by itself favours solid C. It might go on decomposing on that solid, which the model can't show, so a real window may end far lower.", "solids_within_a_cycle": "At 300 °C rev-vdW-DF2 favours solid C after Pt(CH3)2(cod), by 1.04 eV an atom; and PtO2 after O3, by 0.67 eV an atom. The model keeps such atoms on top, for another dose to remove, so a real film may be less pure, or that solid.", "self-limited growth, without the window's other conditions": {"rev-vdW-DF2": "175 to 400 °C", "r²SCAN+rVV10": "175 to 400 °C", "optB88-vdW": "175 to 400 °C", "RPBE": "none"}}}